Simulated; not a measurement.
{"formula": "CaSn4", "space_group": "Cmcm", "property": "optical response and colour of a metal", "method": {"name": "r²SCAN", "program": "dft", "known_error": "In our tests on 21 metals, its reflectance near 633 nm missed the measured one by 4 percentage points in the median, but by 19 to 28 in copper, TiN and AuAl₂, and in an earlier test by 38 in VN."}, "notes": ["The spectrum is that of independent particles, without local fields or spin–orbit coupling. The free electrons' damping isn't calculated, but taken as 0.1 eV. The transitions between bands are smeared by 0.1 eV, and their lifetimes, which would smooth peaks and dips, are left out.", "A reflectance is a flat surface's at normal incidence, and the colour is that of its mirror reflection in daylight. They and ε are means over polarisations. The film is free-standing and has that mean ε, and the sunlight is AM1.5G. The sphere is far smaller than the wavelength, and a value for a range is a mean over photon energy.", "The lowest plasmon is taken as the first energy at which ε₁ rises through zero with an ε₂ under 2, or under 5 if that zero is sharp. The strongest peak of energy loss can lie far higher. Over 8 eV ε₁ often grazes zero, so the plasmon can be many eV wide, and another zero could have counted. Its energy hasn't been tested against measurement.", "The remaining notes are on the crystal's structure and ground state.", "r²SCAN puts grey tin, the reference for Sn, about 0.1 eV per atom too far below white tin, the metal (against the real difference in Mehl et al., arXiv:2010.07168). So a metal's formation energy can be about 0.1 eV too high for each Sn atom, as our fit to measured intermetallics also finds, with a wide scatter. That changes its energy above the hull only where elemental Sn is a competing phase."], "structure": {"cell": {"a": 4.586, "b": 17.36, "c": 6.911}, "sites": [["Ca", "4c", 0, 0.3873, 0.25], ["Sn", "4a", 0, 0, 0], ["Sn", "4c", 0, 0.5874, 0.25], ["Sn", "8f", 0, 0.1952, 0.0391]], "relaxed_in": "r²SCAN", "starting_structure": "a calculated one from the Alexandria database"}, "values": {"unscreened_plasma_energy_of_free_electrons_eV": 5.79, "least_unscreened_plasma_energy_over_polarisations_eV": 5.0, "polarisation_of_plasmon_and_onset": "along a", "lowest_plasmon_eV": 13.11, "interband_onset_eV": null, "reflectance_percent": {"450 nm": 72, "550 nm": 75, "633 nm": 78, "650 nm": 78}, "permittivity_at_633_nm": {"ε1": -23, "ε2": 21}, "interband_ε2": {"0.5 eV": 152, "0.75 eV": 82, "1 eV": 57, "1.25 eV": 44, "1.5 eV": 34, "2 eV": 20, "3 eV": 10, "5 eV": 4.5}, "plasmonic_quality_−ε1/ε2_at_633_nm": 1.1, "colour_CIELAB": {"L*": 90, "a*": 1, "b*": 3, "C*": 3}, "sunlight_absorbed_by_an_opaque_piece_percent": 22, "daylight_through_a_10_nm_film_percent": 19, "width_of_hyperbolic_range_eV": 0.0, "absorption_of_a_small_sphere_in_water_um2_per_um3": {"400 to 700 nm": 11, "700 to 1350 nm": 2.4}, "mean_interband_ε2_from_800_to_2500_nm": 66}, "ground_state": {"method": "r²SCAN", "program": "dft", "energy_above_hull_meV_per_atom": 78, "magnetic_order": "none"}, "notes_on_the_results": {"notes": ["The free electrons' plasma energy is 5.79 eV (6.5 along a, 5.7 along b and 5.0 along c). The plasmon is given for light polarised along a, where the crystal conducts best. With the transitions between bands, the lowest plasmon lies at 13.11 eV, where that polarisation's ε₁ rises through zero and ε₂, with the free electrons' part, is 0.15.", "For light polarised along a, the ε₂ of the transitions between bands is already over 1 at 0.3 eV, the lowest energy that is looked at, so no onset is given. A clear window, in which it stays under 1 just above the plasmon, is looked for only where the plasmon lies under 5 eV.", "At 633 nm, by axis, ε is −28 + 18i along a, −27 + 21i along b and −15 + 25i along c. Depending on the polarisation, it reflects 83% along a, 81% along b and 70% along c, a contrast of 13 points.", "The absorption of a small sphere of it in water has no strong, clear peak between 0.5 and 5 eV, but rises to 104 μm² per μm³ by 5 eV. The sphere's plasmon needs ε₁ near −3.5 and a small ε₂."]}, "run_times": {"this_property": ["r²SCAN single point with independent-particle optics (10 atoms, 240 k-points, 120-point k-mesh for the optics, 154 bands, k·p interpolation between the k-points): 68 s on 4 vCPUs (AMD EPYC)."]}}